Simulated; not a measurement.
{"formula": "Y11In9Ga4", "space_group": "Cmmm", "property": "electric field gradients and quadrupole couplings", "method": {"name": "r²SCAN", "program": "dft", "known_error": "In our tests on 74 crystals, none a known magnet or with a U, 83 quadrupole couplings lay typically 10% from the measured ones, but small ones can be far off, and in four salts with nearly degenerate d orbitals Fe's Mössbauer splittings were mostly 1.6 to 3 times too large."}, "notes": ["The gradients are for atoms at rest. Vzz is the tensor's principal value of largest size. A coupling is the size of eQVzz/h, for the isotope's tabulated quadrupole moment Q (Stone, IAEA, INDC(NDS)-0833, 2021). A site's number counts its element's sites in the structure's order.", "Spin–orbit coupling is left out, which can move the gradients at and beside In. In our tests it moved some heavy elements' by next to nothing, and Bi's in Bi₂Se₃ by over half.", "The gradients are those of the magnetic state, whose order, uneven filling of the orbitals or slight distortion can give a site a gradient or an asymmetry that the structure's symmetry forbids. Where it makes a site's atoms differ, the largest is given. An NQR line leaves out the hyperfine field of that order, which would split it.", "The remaining notes are on the crystal's structure and ground state.", "r²SCAN can give a metal moments that are too large, or that the real one lacks, and can choose the wrong order."], "caution": "Some of these results are doubtful; see the notes after them.", "values": {"sites": {"Y1": {"Vzz_1e21_V_per_m2": 1.2, "asymmetry": 0.55}, "Y2": {"Vzz_1e21_V_per_m2": -7.04, "asymmetry": 0.7}, "Y3": {"Vzz_1e21_V_per_m2": -2.56, "asymmetry": 0.38}, "Y4": {"Vzz_1e21_V_per_m2": -6.45, "asymmetry": 0.67}, "Y5": {"Vzz_1e21_V_per_m2": 1.9, "asymmetry": 0.89}, "In1": {"Vzz_1e21_V_per_m2": -4.64, "asymmetry": 0.13, "isotope": "115In", "quadrupole_coupling_size_MHz": 86.7, "highest_NQR_line_MHz": 14.4}, "In2": {"Vzz_1e21_V_per_m2": -9.38, "asymmetry": 0.55, "isotope": "115In", "quadrupole_coupling_size_MHz": 175, "highest_NQR_line_MHz": 28.5}, "In3": {"Vzz_1e21_V_per_m2": -9.44, "asymmetry": 0.56, "isotope": "115In", "quadrupole_coupling_size_MHz": 176, "highest_NQR_line_MHz": 28.6}, "Ga": {"Vzz_1e21_V_per_m2": -9.16, "asymmetry": 0.12, "Vzz_axis": "along c", "isotope": "69Ga", "quadrupole_coupling_size_MHz": 37.9, "highest_NQR_line_MHz": 19.0}}}, "structure": {"cell": {"a": 13.489, "b": 20.479, "c": 4.361}, "sites": [["Y", "2a", 0, 0, 0], ["Y", "4g", 0.2999, 0, 0], ["Y", "4i", 0, 0.1726, 0], ["Y", "4i", 0, 0.3693, 0], ["Y", "8p", 0.2426, 0.1681, 0], ["In", "2c", 0.5, 0, 0.5], ["In", "8q", 0.1152, 0.2622, 0.5], ["In", "8q", 0.1342, 0.0763, 0.5], ["Ga", "8q", 0.151, 0.4012, 0.5]], "relaxed_in": "r²SCAN", "starting_structure": "a calculated one from the Alexandria database"}, "ground_state": {"method": "r²SCAN", "program": "dft", "energy_above_hull_meV_per_atom": 30, "magnetic_order": "antiferromagnetic", "kind_of_order_is_decided_in_this_method": false}, "notes_on_the_results": {"notes": ["By Löwdin's projections, Ga's p orbital along the axis of Vzz holds 0.99 electrons, and the two across it 0.76 each on average. These counts move charge from anions to cations, so they compare only between sites with like neighbours, and to about 0.03 electron. In our tests such counts followed large changes of a gradient, but not always those of about 10%.", "At Y1, Y2, Y3, Y4, Y5, In1, In2 and In3, a coarser mesh of k-points may change the gradient by up to a quarter, or by 0.04 × 10²¹ V/m² where it is small.", "Where the asymmetry is near 1, Vzz's sign and axis say little.", "The remaining notes are on the crystal's structure and ground state.", "The magnetic order is undecided, since the lowest states are too close to rank with confidence."]}, "run_times": {"this_property": ["r²SCAN single point with electric field gradients, 2 runs (48 atoms, spin-polarised): 3.7 min (54 k-points) and 5.7 min (90 k-points) on 16 vCPUs.", "r²SCAN single point (48 atoms, 72 k-points, spin-polarised): 8.4 min on 16 vCPUs (Intel Xeon).", "Together these used 4.8 vCPU-hours."]}}